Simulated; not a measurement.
{"formula": "Tl2Sc2NpS6", "space_group": "C2/m", "property": "altermagnetism and spin splitting", "method": {"name": "r²SCAN+rVV10", "program": "dft", "known_error": "Its classing of a given order agreed with a second analysis for all 137 antiferromagnets in our tests, so it is as sure as the calculated order and structure."}, "notes": ["These values belong to the calculated collinear order, which may well not be the real one, and another order would have others.", "The values leave out spin–orbit coupling.", "The remaining notes are on the crystal's structure and ground state.", "A partly filled 5f shell has several states in r²SCAN, and a calculation can end in one that is up to 0.1 eV per atom above the lowest, with another gap and another ranking of the magnetic orders.", "The moments on neptunium are the spins alone, without the orbital moment, which opposes the spin and is usually as large or larger. The real moments on neptunium, and their order, may be quite different, or they may vanish.", "r²SCAN puts the filled 5f levels of neptunium too high and the empty ones too low, so the real gap may be much wider than r²SCAN's.", "With spin–orbit coupling a gap in r²SCAN+rVV10 is usually too narrow, so it needn't be nearer the real one than the gap without.", "r²SCAN+rVV10 can choose the wrong magnetic order, or give one to a crystal that really has none."], "caution": "The crystal's structure or ground state is in some doubt; see the notes after the results.", "structure": {"cell": {"a": 6.597, "b": 11.482, "c": 7.794, "beta": 106.4}, "sites": [["Tl", "4g", 0, 0.1656, 0], ["Sc", "4h", 0, 0.333, 0.5], ["Np", "2c", 0, 0, 0.5], ["S", "4i", 0.2795, 0, 0.3083], ["S", "8j", 0.234, 0.1717, 0.6913]], "relaxed_in": "r²SCAN+rVV10", "starting_structure": "a calculated one from the Alexandria database"}, "values": {"is_altermagnet": false, "largest_spin_moment_within_a_sphere_μB": 2.92}, "ground_state": {"method": "r²SCAN+rVV10", "program": "dft", "energy_above_hull_meV_per_atom": 22, "magnetic_order": "antiferromagnetic", "kind_of_order_is_decided_in_this_method": false}, "notes_on_the_results": {"notes": ["In the calculated order, spins are opposed in all of the Np–Np pairs at 6.60 Å and in half at 6.62 Å. The real crystal's pattern can be another.", "It isn't an altermagnet, since a translation takes one spin's atoms to the other's, which makes the two spins' bands the same at every k-point. None of the orders that were searched is one.", "The remaining notes are on the crystal's structure and ground state.", "The magnetic order is undecided, since the orders that were compared may have ended in different structures or states."]}}